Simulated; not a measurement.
{"formula": "YGaGe", "space_group": "I4_1md", "property": "optical response and colour of a metal", "method": {"name": "r²SCAN", "program": "dft", "known_error": "In our tests on 21 metals, its reflectance near 633 nm missed the measured one by 4 percentage points in the median, but by 19 to 28 in copper, TiN and AuAl₂, and in an earlier test by 38 in VN."}, "notes": ["The spectrum is that of independent particles, without local fields or spin–orbit coupling. The free electrons' damping isn't calculated, but taken as 0.1 eV. The transitions between bands are smeared by 0.1 eV, and their lifetimes, which would smooth peaks and dips, are left out.", "A reflectance is a flat surface's at normal incidence, and the colour is that of its mirror reflection in daylight. They and ε are means over polarisations. The film is free-standing and has that mean ε, and the sunlight is AM1.5G. The sphere is far smaller than the wavelength, and a value for a range is a mean over photon energy. The dip is the lowest clear local minimum from 390 to 750 nm, and its place is only rough.", "The lowest plasmon is taken as the first energy at which ε₁ rises through zero with an ε₂ under 2, or under 5 if that zero is sharp. The strongest peak of energy loss can lie far higher. Over 8 eV ε₁ often grazes zero, so the plasmon can be many eV wide, and another zero could have counted. Its energy hasn't been tested against measurement."], "caution": "The crystal's structure or ground state is in some doubt; see the notes after the results.", "structure": {"cell": {"a": 4.16, "c": 14.277}, "sites": [["Y", "4a", 0, 0, 0], ["Ga", "4a", 0, 0, 0.4165], ["Ge", "4a", 0, 0, 0.5828]], "relaxed_in": "r²SCAN", "starting_structure": "a guess, made by putting other elements into another crystal's structure, and relaxing or resizing it with learned potentials"}, "values": {"unscreened_plasma_energy_of_free_electrons_eV": 2.83, "polarisation_of_plasmon_and_onset": "none, as they are those of the mean ε", "lowest_plasmon_eV": 15.06, "interband_onset_eV": null, "reflectance_percent": {"450 nm": 47, "550 nm": 53, "633 nm": 57, "650 nm": 57}, "permittivity_at_633_nm": {"ε1": -1.6, "ε2": 22}, "dip_in_reflectance": {"wavelength_nm": 410, "reflectance_percent": 42}, "interband_ε2": {"0.5 eV": 79, "0.75 eV": 46, "1 eV": 34, "1.25 eV": 30, "1.5 eV": 26, "2 eV": 21, "3 eV": 13, "5 eV": 9.7}, "plasmonic_quality_−ε1/ε2_at_633_nm": 0.07, "colour_CIELAB": {"L*": 78, "a*": 0, "b*": 6, "C*": 6}, "sunlight_absorbed_by_an_opaque_piece_percent": 43, "daylight_through_a_10_nm_film_percent": 25, "width_of_hyperbolic_range_eV": 0.0, "absorption_of_a_small_sphere_in_water_um2_per_um3": {"400 to 700 nm": 16, "700 to 1350 nm": 5.1}, "mean_interband_ε2_from_800_to_2500_nm": 39}, "ground_state": {"method": "r²SCAN", "program": "dft", "energy_above_hull_meV_per_atom": 30, "magnetic_order": "none"}, "notes_on_the_results": {"notes": ["The mean ε₁ first rises through zero at 1.09 eV, but with an ε₂ of 32 that is too damped to count as a plasmon. The lowest zero that is sharp, or has little loss, is the plasmon at 15.06 eV.", "Up to 8 eV, the mean ε₂ of the transitions between bands has a local peak of 18 at 3.6 eV. It is already over 1 at 0.3 eV, the lowest energy that is looked at, so no onset is given. A clear window, in which it stays under 1 just above the plasmon, is looked for only where the plasmon lies under 5 eV.", "At 633 nm, by axis, ε is −3.0 + 24i across c and 1.1 + 20i along c. Depending on the polarisation, it reflects 59% across c and 52% along c, a contrast of 6 points by the unrounded values.", "Between 0.5 and 5 eV, a small sphere of it in water absorbs with its most prominent peak at 2.84 eV, where its cross-section for each volume is 22 μm² per μm³ and ε is 0.69 + 9.9i for the polarisation that absorbs most. By 5 eV that cross-section has risen further, to 55. The sphere's plasmon needs ε₁ near −3.5 and a small ε₂.", "From 1.85 eV to 2.78 eV, ε₁ is negative for one polarisation and positive for another, and that is the widest of several such stretches. But to count as hyperbolic it has to be larger in size than ε₂ in both, and no such range is 0.05 eV wide. Within that stretch it comes nearest at 2.24 eV, where ε is −4.4 + 17i across c and 5.2 + 17i along c.", "The remaining notes are on the crystal's structure and ground state.", "Learned potentials relaxed some other structures of this formula and put them higher, and DFT didn't calculate them, so one may still be lower."]}, "run_times": {"this_property": ["r²SCAN single point with independent-particle optics (6 atoms, 512 k-points, 85 bands, k·p interpolation between the k-points): 53 s on 4 vCPUs (AMD EPYC)."]}}